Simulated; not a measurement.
{"formula": "Mg2PSe", "space_group": "Cm", "property": "refractive index and optical absorption", "method": {"name": "r²SCAN by independent particles, moved to HSE06's gap, without excitons, local fields, phonons or spin–orbit coupling", "program": "dft", "known_error": "In our tests on 54 crystals with direct gaps over 1.2 eV, it missed the refractive index measured below the gap by 3% on average, while Abbe numbers were about a quarter too high, and absorption near the edge was often only half the measured."}, "notes": ["Local fields, which are strong in a molecule or a molecular ion, would lower the index most along its bonds, and can halve the birefringence.", "The onsets share the error of HSE06's gap. In our tests on 150 semiconductors to which it gave 1 to 4 eV, HSE06 missed the measured gap by 0.3 eV on average, and was up to about 1 eV too narrow in ionic ones.", "Coordinates of k are in the reciprocal axes of the conventional cell.", "The remaining notes are on the crystal's structure and ground state.", "The gap in r²SCAN is typically 20 to 30% too narrow, by our tests."], "caution": "Some of these results are doubtful; see the notes after them.", "values": {"refractive_index_at_long_wavelengths": 2.35, "electronic_permittivity": 5.51, "refractive_index_at_589_nm": 2.52, "refractive_index_at_589_nm_by_polarisation": {"along b": 2.41, "at 17° from a": 2.48, "at 28° from c": 2.65}, "birefringence_at_long_wavelengths": 0.211, "birefringence_at_589_nm": 0.239, "abbe_number": null, "onset_of_direct_absorption_at_1_per_μm_eV": 2.55, "onset_above_band_gap_eV": 0.67, "onset_of_direct_absorption_at_10_per_μm_eV": 3.64, "direct_absorption_at_589_nm_per_μm": 0.26, "efficiency_of_an_ideal_solar_cell_0.5_μm_thick_by_direct_absorption_percent": 11.1}, "structure": {"cell": {"a": 7.391, "b": 4.33, "c": 12.32, "beta": 101.31}, "sites": [["Mg", "2a", 0, 0, 0], ["Mg", "2a", 0.1681, 0, 0.557], ["Mg", "2a", 0.4213, 0, 0.2778], ["Mg", "2a", 0.6672, 0, 0.7694], ["P", "2a", 0.0212, 0, 0.792], ["P", "2a", 0.8497, 0, 0.6151], ["Se", "2a", 0.107, 0, 0.3409], ["Se", "2a", 0.3554, 0, 0.0629]], "relaxed_in": "r²SCAN", "starting_structure": "a calculated one from the Alexandria database"}, "ground_state": {"method": "r²SCAN", "program": "dft", "energy_above_hull_meV_per_atom": 105, "magnetic_order": "none"}, "notes_on_the_results": {"notes": ["Every transition is moved up by 0.34 eV, which makes the least direct gap 1.89 eV, as in HSE06. That is also its band gap, to within 0.02 eV.", "The transition across r²SCAN's least direct gap, at the zone-boundary point k = (0, 0, 0.5), is weak: its Kane energy 2|p|²/m is 0.13 eV, as a mean over polarisations. The first transition at that point whose mean Kane energy is 1 eV or more lies 1.64 eV higher.", "Direct absorption that is under 1 per μm, but can still matter in a thick piece, begins at the least direct gap of 1.89 eV.", "Some polarisation reaches 1 per μm at 2.24 eV, and at 2.99 eV all of them do, a spread of 0.76 eV. The first polarisation lies along b and the last at 47° from a, 90° apart.", "Up to 9 eV, the mean ε₂, smoothed by 0.1 eV, has a peak of 10 at 5.0 eV.", "Light of 589 nm lies above the direct gap, so the index there is the real part of a complex one, which we haven't tested and which can change fast with the wavelength. The mean index rises by 0.1474 from 656 to 486 nm, for an Abbe number of 10.3, which doesn't count, since the crystal absorbs at or near those wavelengths.", "Sunlight (AM1.5G) offers 17.6 mA/cm² above the band gap of 1.87 eV, of which a film 500 nm thick on a mirror, with no reflection at its front, absorbs 7.8. With only the radiative loss of a perfect absorber with that gap, a film's efficiency would be 11.1%.", "The remaining notes are on the crystal's structure and ground state.", "The crystal's relaxation began in space group P1 with 8 atoms in the primitive cell, and ended within 0.03 Å of the higher symmetry of space group Cm."]}, "run_times": {"this_property": ["HSE06 single point with band energies (8 atoms, 60 k-points, bands at 5 k-points): 34 s on 16 vCPUs (Intel Xeon).", "r²SCAN single point with independent-particle optics (8 atoms, 112 k-points, 77 bands, k·p interpolation between the k-points): 76 s on 4 vCPUs (Intel Xeon).", "r²SCAN single point with independent-particle optics (8 atoms, 112 k-points, 1 k-point for the optics, 15 empty bands): 29 s on 4 vCPUs (Intel Xeon).", "Together these used 16 vCPU-minutes."]}}